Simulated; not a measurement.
{"formula": "KCu2InCl6", "space_group": "R-3", "property": "orbital make-up of the electronic states", "method": {"name": "r²SCAN+rVV10, with Löwdin's projections of the states", "program": "our DFT code", "known_error": "In our tests on 61 crystals, our DFT code and VASP agreed within 0.05 eV on a centre and 1 point on a share nine times in ten, but another choice of orbitals often changes a share by 10 to 60% of itself, and typically moves a centre by 0.1 eV, or by 0.3 for an early metal's d and 0.7 for a metal's p."}, "notes": ["Our DFT code projects the states on free atoms' orbitals, made orthogonal by Löwdin's method, and our own script averages over energy, so counts and shares are approximate.", "A shell's centre is the mean energy of the middle 80% of its filled states, over all its element's atoms, and its marks are the means around their 10% and 90% points. Its count includes its share of the bonds, so a formally empty shell has one too.", "Energies are from the valence-band top, and states are counted down to −12 eV, or −17 for K 3p, In 5s, In 5p and Cl 3p. A shell may have gaps between its marks, so its centre is a mean and needn't be a level. Weight in a distant band can pull a mark far out, and the centre too.", "The shares of the highest filled and the lowest empty state are means over any states that are degenerate with them. Those within 0.3 eV can differ, since a flatter band nearby can outweigh that state.", "The rest of the states lies in shells that aren't named, such as most elements' outer s, or in no orbital, as between the atoms. Most metals' empty p shells aren't projected on, so their neighbours' counts and shares take in part of that weight.", "These states are calculated without spin–orbit coupling, which would split In 5p.", "The remaining notes are on the crystal's structure and ground state.", "r²SCAN binds monovalent Cu in halides too weakly against divalent Cu and the metal, by 0.3 to 0.5 eV for each Cu atom in our tests against measurement. So it makes the real CuCl, CuBr and CuI unstable, and halides with less Cu too stable.", "r²SCAN+rVV10 puts Cu's and Ag's filled d levels too high, so such a compound's gap is typically 1 to 2 eV too narrow, and can close."], "values": {"filled_shells": {"K 3p": {"electrons_per_atom": 6.0, "centre_eV": -13.23, "lower_mark_eV": -13.3, "upper_mark_eV": -13.2}, "Cu 3d": {"electrons_per_atom": 9.8, "centre_eV": -0.6, "lower_mark_eV": -2.5, "upper_mark_eV": -0.1}, "In 5s": {"electrons_per_atom": 0.9, "centre_eV": -8.05, "lower_mark_eV": -16.5, "upper_mark_eV": -3.7}, "In 5p": {"electrons_per_atom": 1.4, "centre_eV": null, "lower_mark_eV": null, "upper_mark_eV": -3.9}, "Cl 3p": {"electrons_per_atom": 5.5, "centre_eV": -3.84, "lower_mark_eV": -5.5, "upper_mark_eV": -2.2}}, "shares_within_0.3_eV_of_the_valence_band_top_percent": {"Cu 3d": 79, "Cl 3p": 18, "the rest": 2}, "shares_within_0.3_eV_of_the_conduction_band_bottom_percent": {"In 5s": 42, "Cl 3p": 25, "Cu 3d": 2, "the rest": 30}, "shares_of_the_highest_filled_state_percent": {"Cu 3d": 75, "Cl 3p": 23, "the rest": 2}, "shares_of_the_lowest_empty_state_percent": {"In 5s": 39, "Cl 3p": 20, "Cu 3d": 2, "the rest": 39}}, "structure": {"cell": {"a": 6.711, "c": 19.661}, "sites": [["K", "3a", 0, 0, 0], ["Cu", "6c", 0, 0, 0.2312], ["In", "3b", 0, 0, 0.5], ["Cl", "18f", 0.0129, 0.3698, 0.0925]], "relaxed_in": "r²SCAN+rVV10", "starting_structure": "a calculated one from the Alexandria database"}, "ground_state": {"method": "r²SCAN+rVV10", "program": "our DFT code", "energy_above_hull_meV_per_atom": 49, "magnetic_order": "none"}, "notes_on_the_results": {"notes": ["Part of In 5p lies far down, among the s bands, which pull its lower mark down to −16.1 eV, and can pull its centre too, which comes out at −9.23 eV, so neither is given as a value.", "The highest energy at which K 3p holds most of the states is −13.17 eV, and the next band begins 6.05 eV above that."]}, "run_times": {"this_property": ["Our DFT code, r²SCAN+rVV10 single point with density of states (10 atoms, 5×5×5 k-mesh, 10×10×10 k-mesh for the density of states): 38 s on 16 vCPUs (Intel Xeon)."]}}